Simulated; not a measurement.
{"film": "amorphous In–Zn oxide (In:Zn = 1:1)", "defect": "none", "method": "Plane-wave PAW DFT in VASP 6.6.1, with the potentials In_d, Ga_d_GW, Zn, O and H, at 450 eV, in a periodic amorphous cell of about 72 metal atoms, made self-consistent at the one k-point (¼, ¼, ¼). Each run begins with a rough one in PBEsol, which in a charged cell gives a BRMIX warning, as it starts from neutral atoms. Every run is a single point at a structure that r²SCAN relaxed in our DFT code, in a cell that a learned potential had quenched. The O K edge is the absorption of X-rays by one O's 1s electron, in the dipole approximation, as the mean of three polarisations. The cell is made self-consistent, without spin, with a whole 1s electron or half of one taken from that O and from the cell, in the meta-GGA r²SCAN or LAK. With that density held, the empty levels are found at four special k-points. A line's energy is its level, plus the cost in total energy of the whole hole in the same functional, plus one constant for each method, which puts crystalline ZnO's highest peak at 537.6 eV, the median of seven published spectra, which span 1.1 eV. Lines are Gaussians, 1 eV wide at half height, and there are no vibrations or excitations of a second electron. Everything is for 528 to 548 eV. The edge is where the cross-section first reaches 0.25 Mb, the mean energy is weighted by it, and a peak is a maximum that stands out by 3% of the highest. An initial-state shift is the depth of r²SCAN's 1s level with no hole, less the mean in the perfect cell. The O were drawn at random. In, Ga and Zn count as bonded to O within 2.65, 2.35 and 2.5 Å, and to H within 2.45, 2.2 and 2.25, and H to O within 1.3.", "film's_making": "The film is modelled by 7 cubic, periodic and stoichiometric cells of 162 atoms, with no surface and no hydrogen of their own. A learned potential cooled each from a melt, at 10 K/ps from 1,900 to 700 K, at no pressure. 5 more of this film's cells were dropped for beginning to crystallise. r²SCAN relaxed the cells to zero pressure, though a cube keeps a shear stress of about 1 GPa, and aged them: it put a vacancy (neutral, and +2) or a proton at each O, or a hydride beside each metal atom, relaxed, undid that and relaxed again, and kept any form that was over 0.04 eV lower with no O–O or metal–metal bond. A wider search can still find lower ones. A sputtered or ALD film isn't made so, and its structure may differ.", "known_errors": "At three sites in r²SCAN with a whole hole, a 3×3×3 mesh in place of the four k-points changed the cross-section by 1% on average, and moved the edge and peaks by at most 0.1 eV, though a faint peak can come or go. No larger cell was tried, and no second code has repeated a spectrum.", "lab_check": "Six measured peaks of crystalline β-Ga₂O₃, In₂O₃ and Mg(OH)₂ were compared with our nearest ones. On the scale that we had fixed beforehand, from the highest peaks of ZnO and MgO, r²SCAN's with a whole hole were 1.0 eV off on average, or 30% of the peaks' spacing, which misses our bar of 15%. That matched different peaks of MgO, so after seeing the spectra we set the scale here on ZnO alone. On it the miss is 0.5 eV (15%) with a whole hole in either functional, which is no fresh test. Half a hole does as well on the oxides, but gives no separate first peak in the hydroxide. The heights weren't checked, and we found no measured spectrum of a film like these or of a defect.", "series": "O K edges: perfect cells of amorphous In–Zn oxide (In:Zn = 1:1)", "cell": {"name": "cell 2", "atoms": "In36 Zn36 O90", "side_Å": 12.77, "film's_density_g/cm³": 6.32}, "atoms": [{"O": "atom 96", "neighbours_(and_how_many_O_each_metal_has)": "In at 2.12 Å (6 O), In at 2.13 Å (6 O), In at 2.15 Å (6 O), In at 2.57 Å (5 O)", "initial-state_shift_in_r²SCAN_eV": -0.44, "cross-section_in_Mb_at_every_0.5_eV_from_528_eV": {"r²SCAN, whole hole": "0.00 0.00 0.00 0.00 0.01 0.05 0.14 0.27 0.45 0.66 0.86 0.93 0.80 0.58 0.49 0.50 0.53 0.61 0.73 0.86 0.95 0.96 0.90 0.82 0.71 0.59 0.49 0.40 0.36 0.32 0.31 0.30 0.29 0.28 0.24 0.22 0.24 0.27 0.26 0.25 0.27"}, "peaks_in_eV_(and_Mb)": {"r²SCAN, whole hole": "533.4 (0.94), 538.3 (0.97)", "r²SCAN, half a hole": "533.4 (0.97), 539.0 (1.12)", "LAK, whole hole": "533.4 (0.92), 538.3 (0.93)"}, "edge_eV": {"r²SCAN, whole hole": 531.43, "r²SCAN, half a hole": 531.19, "LAK, whole hole": 531.42}, "mean_energy_eV": {"r²SCAN, whole hole": 538.14, "r²SCAN, half a hole": 538.3, "LAK, whole hole": 538.16}}, {"O": "atom 80", "neighbours_(and_how_many_O_each_metal_has)": "Zn at 1.92 Å (4 O), Zn at 1.92 Å (4 O), In at 2.24 Å (5 O), In at 2.44 Å (6 O)", "initial-state_shift_in_r²SCAN_eV": 0.12, "cross-section_in_Mb_at_every_0.5_eV_from_528_eV": {"r²SCAN, whole hole": "0.00 0.00 0.00 0.00 0.00 0.02 0.07 0.18 0.37 0.62 0.84 0.95 0.92 0.86 0.90 1.00 0.93 0.77 0.68 0.60 0.59 0.58 0.56 0.49 0.42 0.38 0.33 0.33 0.35 0.35 0.36 0.36 0.36 0.40 0.45 0.43 0.37 0.36 0.39 0.39 0.40"}, "peaks_in_eV_(and_Mb)": {"r²SCAN, whole hole": "533.6 (0.95), 535.6 (1.01), 545.1 (0.45)", "r²SCAN, half a hole": "535.3 (1.09), 544.9 (0.52)", "LAK, whole hole": "533.6 (0.94), 535.5 (0.97), 545.1 (0.44)"}, "edge_eV": {"r²SCAN, whole hole": 531.72, "r²SCAN, half a hole": 531.52, "LAK, whole hole": 531.64}, "mean_energy_eV": {"r²SCAN, whole hole": 538.37, "r²SCAN, half a hole": 538.47, "LAK, whole hole": 538.33}}, {"O": "atom 102", "neighbours_(and_how_many_O_each_metal_has)": "Zn at 1.95 Å (5 O), Zn at 1.98 Å (4 O), Zn at 2.07 Å (5 O), In at 2.24 Å (6 O)", "initial-state_shift_in_r²SCAN_eV": -0.42, "cross-section_in_Mb_at_every_0.5_eV_from_528_eV": {"r²SCAN, whole hole": "0.00 0.00 0.00 0.00 0.01 0.03 0.07 0.15 0.26 0.36 0.51 0.70 0.87 0.98 0.90 0.81 0.87 1.02 1.16 0.99 0.79 0.77 0.77 0.71 0.64 0.56 0.45 0.36 0.34 0.33 0.31 0.28 0.26 0.24 0.24 0.25 0.28 0.32 0.34 0.33 0.33"}, "peaks_in_eV_(and_Mb)": {"r²SCAN, whole hole": "534.5 (0.98), 537.0 (1.16)", "r²SCAN, half a hole": "534.3 (0.95), 536.9 (1.30)", "LAK, whole hole": "534.4 (0.95), 536.9 (1.12)"}, "edge_eV": {"r²SCAN, whole hole": 531.94, "r²SCAN, half a hole": 531.92, "LAK, whole hole": 531.88}, "mean_energy_eV": {"r²SCAN, whole hole": 538.3, "r²SCAN, half a hole": 538.58, "LAK, whole hole": 538.26}}, {"O": "atom 113", "neighbours_(and_how_many_O_each_metal_has)": "In at 2.11 Å (5 O), In at 2.30 Å (6 O), In at 2.31 Å (6 O), Zn at 2.45 Å (5 O)", "initial-state_shift_in_r²SCAN_eV": -0.16, "cross-section_in_Mb_at_every_0.5_eV_from_528_eV": {"r²SCAN, whole hole": "0.00 0.00 0.00 0.02 0.06 0.17 0.34 0.52 0.69 0.83 0.97 0.94 0.74 0.59 0.49 0.56 0.72 0.85 0.91 0.91 0.86 0.70 0.53 0.40 0.32 0.28 0.24 0.23 0.23 0.22 0.21 0.21 0.21 0.21 0.23 0.27 0.33 0.37 0.39 0.41 0.42"}, "peaks_in_eV_(and_Mb)": {"r²SCAN, whole hole": "533.2 (0.99), 537.3 (0.92)", "r²SCAN, half a hole": "533.0 (1.16), 537.5 (1.18)", "LAK, whole hole": "533.3 (0.98), 537.3 (0.89)"}, "edge_eV": {"r²SCAN, whole hole": 530.75, "r²SCAN, half a hole": 530.56, "LAK, whole hole": 530.72}, "mean_energy_eV": {"r²SCAN, whole hole": 537.58, "r²SCAN, half a hole": 537.55, "LAK, whole hole": 537.58}}, {"O": "atom 132", "neighbours_(and_how_many_O_each_metal_has)": "In at 2.01 Å (5 O), Zn at 2.08 Å (4 O), In at 2.12 Å (6 O), In at 2.38 Å (6 O)", "initial-state_shift_in_r²SCAN_eV": -0.21, "cross-section_in_Mb_at_every_0.5_eV_from_528_eV": {"r²SCAN, whole hole": "0.00 0.00 0.00 0.00 0.02 0.09 0.22 0.38 0.55 0.72 0.86 0.87 0.67 0.56 0.55 0.54 0.50 0.47 0.53 0.65 0.80 0.83 0.75 0.72 0.74 0.72 0.66 0.57 0.46 0.36 0.34 0.35 0.37 0.37 0.34 0.31 0.29 0.29 0.31 0.34 0.33"}, "peaks_in_eV_(and_Mb)": {"r²SCAN, whole hole": "533.3 (0.90), 538.3 (0.84), 544.1 (0.38)", "r²SCAN, half a hole": "533.1 (0.99), 538.2 (0.95), 540.2 (0.93), 547.2 (0.39)", "LAK, whole hole": "533.2 (0.89), 538.3 (0.83), 544.2 (0.37)"}, "edge_eV": {"r²SCAN, whole hole": 531.11, "r²SCAN, half a hole": 531.07, "LAK, whole hole": 531.02}, "mean_energy_eV": {"r²SCAN, whole hole": 538.44, "r²SCAN, half a hole": 538.57, "LAK, whole hole": 538.41}}, {"O": "atom 152", "neighbours_(and_how_many_O_each_metal_has)": "Zn at 2.08 Å (4 O), In at 2.11 Å (5 O), In at 2.23 Å (6 O), In at 2.25 Å (5 O)", "initial-state_shift_in_r²SCAN_eV": 0.41, "cross-section_in_Mb_at_every_0.5_eV_from_528_eV": {"r²SCAN, whole hole": "0.00 0.00 0.00 0.00 0.01 0.03 0.10 0.30 0.64 0.89 0.91 0.88 0.89 0.81 0.66 0.66 0.70 0.69 0.74 0.74 0.64 0.59 0.56 0.52 0.45 0.38 0.34 0.36 0.42 0.45 0.44 0.39 0.35 0.32 0.30 0.30 0.34 0.38 0.38 0.38 0.38"}, "peaks_in_eV_(and_Mb)": {"r²SCAN, whole hole": "532.8 (0.92), 537.2 (0.76), 542.6 (0.45)", "r²SCAN, half a hole": "533.9 (1.10), 537.0 (0.92), 542.5 (0.55)", "LAK, whole hole": "532.6 (0.89), 534.0 (0.87), 537.2 (0.73), 542.8 (0.44)"}, "edge_eV": {"r²SCAN, whole hole": 531.41, "r²SCAN, half a hole": 531.24, "LAK, whole hole": 531.35}, "mean_energy_eV": {"r²SCAN, whole hole": 538.2, "r²SCAN, half a hole": 538.26, "LAK, whole hole": 538.19}}, {"O": "atom 83", "neighbours_(and_how_many_O_each_metal_has)": "In at 2.15 Å (5 O), In at 2.21 Å (6 O), In at 2.26 Å (6 O), In at 2.45 Å (5 O)", "initial-state_shift_in_r²SCAN_eV": -0.07, "cross-section_in_Mb_at_every_0.5_eV_from_528_eV": {"r²SCAN, whole hole": "0.00 0.00 0.00 0.00 0.01 0.05 0.15 0.38 0.64 0.85 0.99 0.90 0.72 0.57 0.55 0.67 0.72 0.74 0.83 0.94 0.91 0.77 0.65 0.54 0.45 0.41 0.37 0.33 0.28 0.23 0.23 0.25 0.25 0.25 0.24 0.26 0.31 0.34 0.34 0.33 0.32"}, "peaks_in_eV_(and_Mb)": {"r²SCAN, whole hole": "533.0 (0.99), 537.6 (0.95)", "r²SCAN, half a hole": "533.1 (1.03), 537.5 (1.13)", "LAK, whole hole": "533.0 (0.96), 537.6 (0.91), 546.7 (0.35)"}, "edge_eV": {"r²SCAN, whole hole": 531.24, "r²SCAN, half a hole": 530.95, "LAK, whole hole": 531.23}, "mean_energy_eV": {"r²SCAN, whole hole": 537.84, "r²SCAN, half a hole": 537.88, "LAK, whole hole": 537.86}}, {"O": "atom 108", "neighbours_(and_how_many_O_each_metal_has)": "In at 2.02 Å (4 O), In at 2.04 Å (5 O), In at 2.27 Å (6 O)", "initial-state_shift_in_r²SCAN_eV": 0.08, "cross-section_in_Mb_at_every_0.5_eV_from_528_eV": {"r²SCAN, whole hole": "0.00 0.00 0.00 0.01 0.05 0.16 0.31 0.51 0.73 0.80 0.78 0.77 0.75 0.64 0.56 0.50 0.50 0.59 0.62 0.58 0.57 0.66 0.72 0.67 0.53 0.44 0.41 0.36 0.35 0.36 0.36 0.34 0.36 0.35 0.34 0.37 0.39 0.39 0.38 0.36 0.38"}, "peaks_in_eV_(and_Mb)": {"r²SCAN, whole hole": "532.4 (0.81), 536.9 (0.63), 539.0 (0.72), 546.1 (0.39)", "r²SCAN, half a hole": "533.5 (0.95), 536.7 (0.73), 539.0 (0.88), 545.7 (0.43)", "LAK, whole hole": "532.4 (0.77), 536.9 (0.60), 539.0 (0.70), 546.2 (0.39)"}, "edge_eV": {"r²SCAN, whole hole": 530.83, "r²SCAN, half a hole": 530.72, "LAK, whole hole": 530.71}, "mean_energy_eV": {"r²SCAN, whole hole": 538.22, "r²SCAN, half a hole": 538.22, "LAK, whole hole": 538.18}}], "mean_spectrum_of_those_atoms": {"cross-section_in_Mb_at_every_0.5_eV_from_528_eV": {"r²SCAN, whole hole": "0.00 0.00 0.00 0.00 0.02 0.07 0.17 0.34 0.54 0.72 0.84 0.87 0.80 0.70 0.64 0.66 0.68 0.72 0.77 0.78 0.76 0.73 0.68 0.61 0.53 0.47 0.41 0.37 0.35 0.33 0.32 0.31 0.31 0.30 0.30 0.30 0.32 0.34 0.35 0.35 0.35", "r²SCAN, half a hole": "0.00 0.00 0.00 0.02 0.05 0.12 0.23 0.39 0.57 0.75 0.89 0.93 0.87 0.76 0.72 0.73 0.77 0.85 0.92 0.94 0.95 0.93 0.87 0.78 0.70 0.62 0.53 0.48 0.44 0.41 0.39 0.38 0.36 0.35 0.34 0.35 0.37 0.38 0.38 0.38 0.39", "LAK, whole hole": "0.00 0.00 0.00 0.01 0.03 0.09 0.19 0.35 0.54 0.70 0.82 0.85 0.78 0.69 0.63 0.64 0.66 0.69 0.74 0.75 0.73 0.71 0.66 0.59 0.51 0.45 0.40 0.36 0.34 0.32 0.31 0.31 0.30 0.30 0.30 0.30 0.32 0.34 0.34 0.34 0.35"}, "peaks_in_eV_(and_Mb)": {"r²SCAN, whole hole": "533.3 (0.87), 537.3 (0.79)", "r²SCAN, half a hole": "533.4 (0.93), 537.9 (0.95)", "LAK, whole hole": "533.3 (0.85), 537.3 (0.75)"}, "edge_eV": {"r²SCAN, whole hole": 531.26, "r²SCAN, half a hole": 531.06, "LAK, whole hole": 531.22}, "mean_energy_eV": {"r²SCAN, whole hole": 538.14, "r²SCAN, half a hole": 538.23, "LAK, whole hole": 538.12}}, "run_times": ["r²SCAN ground state, with core levels and field gradients, in VASP (162 atoms): 1,083 s on 16 vCPUs (AMD EPYC).", "r²SCAN single point with a core hole, and its absorption at that density, in VASP, 8 runs (162 atoms): 1,517 to 1,975 s each on 16 vCPUs (AMD EPYC, Intel Xeon).", "r²SCAN single point with half a core hole, and its absorption at that density, in VASP, 8 runs (162 atoms): 1,242 to 3,120 s each on 16 vCPUs (AMD EPYC, Intel Xeon).", "LAK single point with a core hole, and its absorption at that density, in VASP, 8 runs (162 atoms): 1,608 to 3,299 s each on 16 vCPUs (AMD EPYC, Intel Xeon).", "LAK ground state, with core levels and field gradients, in VASP (162 atoms): 742 s on 16 vCPUs (AMD EPYC)."]}